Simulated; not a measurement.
{"film": "amorphous Ga–Zn oxide (Ga:Zn = 1:2)", "defect": "one added H", "series": "Added H atoms in amorphous Ga–Zn oxide (Ga:Zn = 1:2), from site to site", "method": "Plane-wave PAW DFT in our DFT code, at the one k-point (¼, ¼, ¼) and at the film's own fixed lattice. r²SCAN found the structures, with the middle of a smooth cutoff at 330 eV in the searches and then at 540 eV. HSE06, DD-PBE0 and HISS are single points at those structures, at 510 eV. DD-PBE0 has 1/ε∞ = 0.302 of exact exchange, by the film's calculated ε∞, and HISS is a double range-separated hybrid. An even number of electrons was relaxed without spin, and then tested for a lower magnetic state in r²SCAN, but in the hybrids only at saddles with a narrow gap. \"HSE06, relaxed\" is no single point, but has each structure converged again in HSE06. At each charge DFT relaxed starting structures about the site, and for a full shell that stayed there a learned potential proposed more. The lowest form at the site was taken, which needn't be the lowest in the cell. Where hops were searched, it then settled, step by step, into any lower minimum that it reaches with its electrons kept, either over less than 0.2 eV or, if that minimum is no hop away, by a way no higher than its lowest hop. Values are for the settled form unless they say otherwise. H was searched throughout one sphere, of radius 3.5 Å about an O, so its forms lie at different places. At +1 it's a hydroxyl. At −1 it was searched as H⁻ on metal, and separately as a hydroxyl beside two electrons that metals trap within 4.2 Å of the H, and a level takes the lower of those in each method unless it says otherwise. That second search mostly began by drawing two metals together as the O between them made way. It had no learned potential, hops or settling, so how fast its form arises is unknown, and charge 0 wasn't started from it. A formation energy has the Fermi level at the conduction edge, counts O from ½O₂ and H from ½H₂ at rest, and has Kumagai and Oba's correction for a charge's images. A level (q/q′) is the Fermi level at which those charges tie. Levels are counted from the same method's conduction edge in the perfect cell, with its atoms at rest, so a negative one is in the gap and a positive one in the band. That edge is at Γ, from a 2×2×2 mesh. Electrons that spread over more than a quarter of the atoms are the band's, and give no value. Atoms' shares and charges, lengths and harmonic wavenumbers are r²SCAN's. A free energy adds the ideal gas and three modes for each atom that comes or goes, and no other change in the film's vibrations or edges. To see whether the glass itself had relaxed, each full shell's form was undone, with any missing O put back in the best of up to 25 holes. A form one hop away wasn't, and may include such a gain. It's the end of one of the lowest few hops, and others may end lower. In, Ga and Zn count as bonded to O within 2.65, 2.35 and 2.5 Å, and to H within 2.45, 2.2 and 2.25. A bond to O is broken or made if it passes that by 0.15 Å on both sides. Coordinates are in Å from the O, the vacant site, the H or the middle of two H.", "film's_making": "The film is modelled by 7 cubic, periodic and stoichiometric cells of 156 atoms, with no surface and no hydrogen of their own. A learned potential cooled each from a melt, at 30 K/ps from 1,900 to 700 K, at no pressure. Most compositions were cooled more slowly, but those like this one then tend to crystallise. 1 more of this film's cells was dropped for beginning to crystallise. r²SCAN relaxed the cells to zero pressure, though a cube keeps a shear stress of about 1 GPa, and aged them: it put a vacancy (neutral, and +2) or a proton at each O, or a hydride beside each metal atom, relaxed, undid that and relaxed again, and kept any form that was over 0.04 eV lower with no O–O or metal–metal bond. A wider search can still find lower ones. A sputtered or ALD film isn't made so, and its structure may differ.", "known_errors": "At 34 sites r²SCAN's search was repeated with twice the effort and another seed. Of their 60 forms, 49 kept their energy within 0.05 eV. Seven came out lower, by up to 0.4 eV (about 30% of r²SCAN's gap), and four higher, by up to 0.75. Forms in five compositions were relaxed again in cells eight times as large, in r²SCAN at the lower cutoff and with no new search. Some bare vacancies then gave their electrons to the band, and fell by 0.4 to 1.5 eV (30% of r²SCAN's gap or more), so the small cell can hold forms that a film wouldn't. They were all three neutral ones whose filled level lay within 0.3 eV of the conduction edge, three of 13 from there to 0.7, and seven of nine at +1 within 0.6, but none of 13 deeper forms. With electrons kept at the defect, 39 levels moved by 0.05 eV (root mean square; 4% of that gap), and 81 formation energies by 0.06, but 20 others, in which more than five atoms move over 0.5 Å, by 0.18 (15%). At the same structures, 16 r²SCAN levels differed in VASP by 0.04 eV, and 40 formation energies by 0.07 (root mean squares; 3 and 5% of the gap). From each method's conduction edge, 29 levels lay on average 0.57 eV higher in r²SCAN than in the RPA with G₀W₀'s edge, and 0.40 higher in HSE06 (19 and 14% of G₀W₀'s gap). DD-PBE0's and HISS's differed from the RPA's by 2 and 5% of it (root mean squares), though their gaps are 17% wider. Those tests were made before the hydroxyl was searched at −1. With about twice the starts its energy stayed within 0.05 eV at 17 of 24 sites, fell at six, by up to 0.3 eV (about 25% of r²SCAN's gap), and rose at one, by 0.4. A site then also starts from the whole cell's other minima, which lowered about one in eight, by a median of 0.3 eV and up to 1.2. Others may be missed by as much. In cells eight times as large, 20 forms with two electrons trapped beside one H were relaxed again too. Five of the nine whose filled level lay over r²SCAN's conduction edge or within 0.3 eV of it gave them to the band, but none of 11 deeper ones. With their electrons kept, their levels moved by 0.05 eV (root mean square; 3% of r²SCAN's gap). With the hydroxyl, 13 r²SCAN levels differed in VASP by 0.02 eV (2% of the gap), and 11 lay on average 0.57 eV over the RPA's, HSE06's 0.36 over, DD-PBE0's 0.04 under and HISS's 0.06 over (19, 12, 1 and 2% of G₀W₀'s gap). The correction for images puts its whole charge at the H, which by a model of two point charges lowers its level by about 0.02 eV.", "lab_check": "We found no measured thermodynamic level or formation energy of this defect in an amorphous film, so those and their trends with composition are unchecked. r²SCAN and HSE06 make H a shallow donor in crystalline ZnO, In₂O₃ and β-Ga₂O₃, as H or muonium is observed to be, while DD-PBE0 and HISS put its (+1/−1) level 0.3 eV under β-Ga₂O₃'s conduction edge. In dense amorphous InGaZnO₄ each method makes the lowest H⁺ stabler than the lowest H⁻ up to the conduction edge, in all eight cells, and in HSE06 no neutral atom was stable at any of 58 sites, as measured carriers and muons imply. A hydroxyl beside two trapped electrons, which was searched after that check, is stabler than the cell's lowest H⁺ at the edge in one of them in DD-PBE0 and HISS, and in none in r²SCAN or HSE06. With no bar set, H⁻'s filled level there (at the 50 or so sites where it stood out from the valence band) was on average 27% shallower in HSE06 than a measured state that grows with H but may be OH's, and 3 to 6% deeper in HISS and DD-PBE0. Five of hydrogen's harmonic wavenumbers in crystalline ZnO and In₂O₃ were 5.3% from measured ones in r²SCAN (root mean square, with the stretches' anharmonicity taken out), which just misses our bar of 5%. HSE06's gap of amorphous InGaZnO₄ is 21% under measured ones, and DD-PBE0's and HISS's are 8 to 9% over.", "cell": {"atoms": "Ga24 Zn48 O84", "side_Å": 12.54, "film's_density_g/cm³": 5.14}, "site": "cell 6, site 126, an O that was chosen at random, apart from its cell's others", "cell's_gap_eV": {"r²SCAN": 1.54, "HSE06": 2.76, "DD-PBE0": 3.98, "HISS": 3.66, "HSE06, relaxed": 2.77}, "calculated_static_permittivity_in_the_correction": 10.6, "charges": [{"charge": "+1", "starting_structures": "55, of which 16 went to another place or bonding", "hydrogen_is": "a hydroxyl", "hydrogen": [{"nearest_O_Å": 1.011, "next_O_Å": 1.56, "between_those_O_Å": 2.57, "nearest_O's_metals": "Ga at 1.90 Å (4 O), Zn at 2.04 Å (4 O), Zn at 2.26 Å (5 O)", "Bader_charge_e": 0.63}], "from_the_chosen_site_Å": 1.18, "film's_change": {"furthest_move": "Zn by 0.84 Å", "move_over_0.5_Å": "1 Zn", "bonds_broken": "1 Zn–O", "bonds_made": "1 Zn–O"}, "atoms_within_3.5_Å_xyz": "H 0.00 0.00 0.00; O 0.83 0.24 0.52; O -1.30 -0.42 -0.75; Zn -1.42 1.62 -0.71; Zn 1.80 -1.55 0.63; Ga 2.32 1.11 -0.29; O -1.39 1.94 1.22; Zn 0.26 1.46 2.34; O 0.28 2.51 -1.26; Zn -0.93 -1.13 -2.50; Ga -2.81 -1.17 0.09; O 2.00 -2.17 -1.19; O 3.37 -0.22 0.56; O 2.62 0.76 -2.08; Zn 0.97 1.70 -2.85", "H's_wavenumbers_cm⁻¹": [2785, 1177, 1083], "formation_energy_eV": {"r²SCAN": -0.38, "HSE06": -0.07, "DD-PBE0": 0.45, "HISS": 0.37, "HSE06, relaxed": -0.06}, "of_which_the_images'_correction_in_r²SCAN_eV": 0.14, "to_add_for_a_free_energy_eV": {"for its H, against 0.05 bar of H₂": {"250 °C": 0.56}}}, {"charge": "0", "searched_without": "any start from the hydroxyl beside trapped electrons, which with one electron may be a form too, and the lowest", "starting_structures": "2, of which 1 trapped their charge elsewhere in the film and 1 gave electrons to the conduction band", "no_form": "r²SCAN found none here, and the hybrids weren't tried."}, {"charge": "−1", "searched_as": "H⁻ on metal", "starting_structures": "45, of which 5 went to another place or bonding and 1 gave electrons to the conduction band", "hydrogen_is": "H on metal", "hydrogen": [{"nearest_O_Å": 2.692, "its_metals": "Zn at 1.61 Å (3 O), Zn at 1.62 Å (3 O)", "Bader_charge_e": -0.4}], "from_the_chosen_site_Å": 2.51, "film's_change": {"furthest_move": "O by 1.48 Å", "move_over_0.5_Å": "2 O", "bonds_broken": "3 Zn–O", "bonds_made": "3 Zn–O"}, "atoms_within_3.5_Å_xyz": "H 0.00 0.00 0.00; Zn 0.01 -0.98 1.27; Zn 1.28 0.69 -0.71; O -1.36 1.35 -1.89; O 0.93 2.61 -0.58; O -1.72 -1.86 1.48; O 1.92 -0.31 -2.25; Ga -2.81 0.62 -0.99; O 1.54 -1.98 1.76; O -2.82 0.93 0.81; O 0.11 0.04 3.08; O 0.29 -2.95 -1.69; O -2.94 -1.24 -1.31", "H's_wavenumbers_cm⁻¹": [1838, 1021, 371], "formation_energy_eV": {"r²SCAN": 0.32, "HSE06": 0.17, "DD-PBE0": -0.31, "HISS": -0.06, "HSE06, relaxed": 0.15}, "of_which_the_images'_correction_in_r²SCAN_eV": 0.1, "to_add_for_a_free_energy_eV": {"for its H, against 0.05 bar of H₂": {"100 °C": 0.31}}}, {"charge": "−1", "searched_as": "a hydroxyl beside two trapped electrons", "starting_structures": "80, of which 11 went to another place or bonding, 18 gave electrons to the conduction band and 2 trapped their charge elsewhere in the film", "hydrogen_is": "a hydroxyl", "hydrogen": [{"nearest_O_Å": 0.973, "next_O_Å": 1.97, "between_those_O_Å": 2.89, "nearest_O's_metals": "Zn at 1.88 Å (4 O), Zn at 1.90 Å (3 O)", "Bader_charge_e": 0.59}], "trapped_electrons": {"of_the_highest_filled_level": "Zn with 2 O has 21% (and gains 0.67 e), Zn with 3 O has 19% (and gains 0.44 e)", "closest_of_those_metals": "Zn–Zn at 2.37 Å, against 3.27 in the perfect film"}, "from_the_chosen_site_Å": 2.64, "film's_change": {"furthest_move": "O by 1.93 Å", "move_over_0.5_Å": "2 O and 2 Zn", "bonds_broken": "6 Zn–O", "bonds_made": "4 Zn–O"}, "atoms_within_3.5_Å_xyz": "H 0.00 0.00 0.00; O 0.75 -0.56 -0.25; O -1.88 0.47 0.36; Zn 0.89 -1.95 1.04; Zn 2.09 0.35 -1.21; Ga -2.07 0.18 -1.43; O -0.64 0.97 -2.34; O -1.02 -2.45 1.08; O 0.82 -0.54 2.73; Zn -2.18 -0.97 1.64; O 1.71 2.26 -0.97; Zn -1.80 2.33 1.03; Zn 1.11 2.91 0.91; O -2.22 -1.69 -1.70; Zn -0.07 2.76 -1.78; Ga -0.39 0.80 3.31; O -0.29 2.43 2.42", "H's_wavenumbers_cm⁻¹": [3542, 1006, 715], "trapped_electrons'_Kohn–Sham_level_eV": {"r²SCAN": -1.05, "HSE06": -1.79, "DD-PBE0": -2.87, "HISS": -2.35, "HSE06, relaxed": -1.47}, "formation_energy_eV": {"r²SCAN": 0.43, "HSE06": 0.28, "DD-PBE0": -0.16, "HISS": 0.14, "HSE06, relaxed": 0.25}, "of_which_the_images'_correction_in_r²SCAN_eV": 0.07, "to_add_for_a_free_energy_eV": {"for its H, against 0.05 bar of H₂": {"100 °C": 0.44}}, "relaxed_at_+1,_in_r²SCAN_at_the_lower_cutoff": {"over_the_form_given_at_+1_eV": 0.76, "film's_furthest_atom_from_its_first_place_Å": 2.05}}], "level_(+1/−1)_from_the_conduction_edge_eV": {"r²SCAN": 0.35, "HSE06": 0.12, "DD-PBE0": -0.38, "HISS": -0.21, "HSE06, relaxed": 0.1}, "that_level_with_each_form_at_−1_eV": {"searched as H⁻ on metal": {"r²SCAN": 0.35, "HSE06": 0.12, "DD-PBE0": -0.38, "HISS": -0.21, "HSE06, relaxed": 0.1}, "searched as a hydroxyl beside two trapped electrons": {"r²SCAN": 0.41, "HSE06": 0.18, "DD-PBE0": -0.3, "HISS": -0.11, "HSE06, relaxed": 0.15}}, "stable_charge_at_the_conduction_edge,_before_any_hop": {"r²SCAN": "+1", "HSE06": "+1", "DD-PBE0": "−1", "HISS": "−1", "HSE06, relaxed": "+1"}, "those_methods_agree_on_it": false, "notes": ["In the first form at −1, the film doesn't go back once the defect is undone, but in r²SCAN stays 0.92 eV over where it began.", "In the second form at −1, the film doesn't go back once the defect is undone, but in r²SCAN stays 0.16 eV over where it began."], "note_on_the_runs": "A run of rough relaxations has up to four, with the time of all and the steps of the longest.", "run_times": ["rough r²SCAN relaxations of a search, in our DFT code, 53 runs (156 to 157 atoms): 79 to 2,627 s each on 4 vCPUs (AMD EPYC, Intel Xeon).", "relaxations with a learned potential, and not DFT, 2 runs (157 atoms): 5 to 6 s each on one shared H100.", "r²SCAN relaxation and single point, in our DFT code, 6 runs (156 to 157 atoms): 199 to 558 s each on 8 vCPUs (AMD EPYC, Intel Xeon).", "single points in HSE06, DD-PBE0, HISS, with the search for lower states, in our DFT code, 4 runs (156 to 157 atoms): 38 to 50 s each on one H100.", "HSE06 relaxation and single point, in our DFT code, 4 runs (156 to 157 atoms): 25 to 35 s each on one H100.", "r²SCAN force constants by finite differences, in our DFT code, 3 runs (157 atoms): 363 to 600 s each on 8 vCPUs (AMD EPYC, Intel Xeon).", "the molecule H₂ in each method, in our DFT code (2 atoms): 42 s on one H200.", "single points in r²SCAN, HSE06, DD-PBE0, HISS, with the search for lower states, in our DFT code (156 atoms): 105 s on one H100.", "single points in HSE06, with the search for lower states, in our DFT code (156 atoms): 33 s on one H100."]}